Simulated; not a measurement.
{"material": "amorphous Al₆₂Y₃₁La₇ oxide", "nominal_atomic_percent": {"Al": 24.8, "La": 2.8, "O": 60.0, "Y": 12.4}, "how_its_cells_were_made": "The learned potential PET-MAD-S 1.6 cooled 6 melts of about 100 atoms (starting temperature 3500 to 4400 K) at 77 to 98 K/ps, with its pressure corrected to DFT's, to 45% of their starting temperature, and then to 300 K in a few ps. VASP, in r²SCAN+rVV10 without spin, then relaxed each glass's atoms and volume at 0 K. Springs kept the hot anions from pairing. So fast a quench leaves more disorder than a real glass has, and the composition may really crystallise or unmix.", "cell": "Number 2 of 6. One cell's values scatter about the glass's.", "atoms_in_the_cell": {"Al": 24, "La": 3, "O": 60, "Y": 13}, "structure": {"method": "A learned potential's quench, last relaxed in r²SCAN+rVV10 by our DFT code.", "cubic_cell_side_angstrom": 10.823, "positions_angstrom": {"Al": [[6.96, 1.92, 5.18], [3.03, 5.41, 1.35], [0.26, 9.78, 9.77], [5.36, 4.62, 6.08], [4.9, 10.25, 1.71], [3.97, 8.5, 10.19], [8.07, 9.5, 2.72], [5.95, 7.35, 1.82], [9.18, 8.49, 8.31], [9.76, 4.57, 5.96], [6.53, 6.43, 9.85], [9.38, 3.33, 1.56], [1.91, 10.78, 1.23], [7.29, 10.63, 6.96], [5.25, 10.32, 4.48], [9.99, 9.69, 5.37], [1.05, 7.22, 10.27], [4.22, 3.18, 10.67], [7.92, 6.01, 7.75], [9.95, 1.92, 4.36], [7.22, 1.22, 2.46], [1.17, 8.06, 2.09], [1.6, 1.28, 9.4], [1.11, 2.85, 1.82]], "La": [[0.15, 5.57, 3.33], [1.13, 7.2, 6.87], [6.41, 4.44, 2.57]], "O": [[4.44, 6.14, 2.08], [0.09, 8.17, 8.78], [9.07, 4.61, 7.59], [7.86, 2.53, 1.34], [7.98, 7.31, 9.21], [9.07, 7.2, 6.96], [0.77, 0.49, 10.79], [6.01, 2.17, 3.55], [3.1, 1.93, 10.0], [8.85, 5.38, 4.72], [8.28, 1.67, 3.98], [9.18, 9.89, 6.99], [8.08, 1.4, 6.59], [9.28, 9.83, 9.62], [10.29, 2.88, 5.8], [4.05, 4.08, 7.14], [6.81, 8.96, 6.52], [2.61, 7.53, 9.49], [4.62, 4.64, 4.46], [6.06, 0.51, 0.86], [0.76, 8.76, 0.33], [3.46, 10.31, 0.49], [1.51, 5.13, 8.19], [3.37, 4.71, 10.58], [0.6, 5.18, 5.66], [1.0, 10.74, 8.41], [0.99, 2.49, 8.25], [6.59, 3.4, 6.08], [4.09, 0.11, 3.23], [10.31, 7.5, 2.35], [2.12, 4.19, 2.36], [3.48, 6.78, 6.55], [5.09, 7.22, 9.34], [6.87, 5.04, 8.88], [10.67, 0.45, 4.97], [4.97, 8.56, 0.97], [5.56, 2.71, 9.65], [8.8, 9.09, 4.26], [1.93, 7.16, 3.57], [5.98, 0.49, 5.72], [10.55, 6.04, 10.3], [6.39, 6.12, 6.55], [1.82, 6.66, 1.06], [0.74, 8.97, 5.52], [6.85, 0.35, 8.65], [8.96, 4.98, 1.88], [2.1, 1.49, 2.11], [6.43, 10.17, 3.15], [10.82, 3.24, 0.51], [2.52, 1.86, 5.12], [4.69, 3.28, 1.52], [4.13, 9.13, 5.15], [8.58, 0.09, 1.85], [7.57, 8.24, 1.68], [1.56, 9.72, 2.59], [10.5, 2.84, 2.94], [4.25, 9.6, 8.8], [6.14, 7.12, 3.6], [9.11, 2.21, 9.18], [6.69, 6.1, 0.71]], "Y": [[8.2, 0.63, 10.54], [4.92, 8.33, 7.2], [8.98, 6.87, 0.75], [3.93, 6.84, 4.25], [4.92, 0.59, 9.73], [3.58, 5.61, 8.62], [10.13, 1.17, 7.41], [2.09, 10.5, 4.55], [7.21, 2.91, 8.22], [7.73, 7.3, 5.1], [1.99, 3.51, 6.52], [10.64, 4.15, 9.27], [3.78, 2.47, 3.38]]}}, "density": {"method": "The volume that VASP's r²SCAN+rVV10 gave after the learned potential's quench.", "known_error": "It was 4% from the measured density (root mean square) in 45 oxide glasses and dense films.", "g_per_cm3": 4.17}, "thermal_conductivity": {"method": "Calculated by the harmonic theory of Allen and Feldman, in r²SCAN+rVV10 without spin, by our plane-wave PAW DFT code. That relaxed the cell's atoms again at its volume, to 0.003 eV/Å, and found its force constants by perturbation theory, at 500 eV and Γ. They were interpolated to 4×4×4 wavevectors, with the long-ranged forces of the Born charges. A mode's diffusivity sums its couplings to the others by the heat flux, and we gave that sum's delta function a Gaussian's standard deviation of 1.3 meV, which is four spacings of the lower half of the modes. The modes have Bose–Einstein statistics, and the structure is frozen at every temperature. Anharmonicity, the long free paths of sound waves, any electrons' heat and a film's interfaces are left out.", "known_error": "It usually reads low, and it failed its check on films. For about 55 bulk oxide glasses at room temperature, it gave a median 0.8 of the measured value, and 0.65 to 1.1 for eight in ten. About a quarter of those were measured as diffusivities, which we multiplied by our own heat capacities. For 19 oxide and nitride films the median was 0.8 too, but that range was 0.5 to 1.6, and it predicted the changes between one laboratory's films no better than assuming none. In–Zn and In–Ga–Zn oxides read 0.45 to 0.75, and no oxide of Hf or Zr could be checked. Other temperatures are nearly unchecked, and the cold values can be much lower still, as Si₃N₄'s was at 100 K.", "at_300_k_w_per_m_k": 0.996, "along_x_y_and_z_at_300_k_w_per_m_k": [0.977, 1.04, 0.968], "by_temperature_w_per_m_k": {"100 K": 0.448, "150 K": 0.655, "200 K": 0.807, "250 K": 0.917, "300 K": 0.996, "400 K": 1.1, "500 K": 1.15, "600 K": 1.19}}, "dielectric_response": {"method": "Perturbation theory in r²SCAN+rVV10 by our DFT code, on a shifted 2×2×2 mesh, with the ions' part from the harmonic modes at Γ. One soft mode can dominate that part in a cell.", "known_error": "These weren't themselves checked against measurements. In 356 oxide cells both constants were a median 2% above those of a method in VASP, whose static constant erred by about 25% against measured oxides. That one was 1.6 to 1.8 times too high for five of nine films with much La or Zr, and only 0.4 to 0.6 of the four highest measured constants, those of Nb₂O₅, SrTa₂O₆, LaLuO₃ and a bismuth borate.", "electronic_dielectric_constant": 3.28, "static_dielectric_constant": 12.6, "mean_born_charges_e": {"Al": 2.75, "La": 3.93, "O": -2.08, "Y": 3.6}}, "run_times": ["r²SCAN+rVV10 relaxation, perturbation theory with a field and Allen–Feldman sums in our DFT code (100 atoms): 404 s on 16 vCPUs (AMD EPYC)."]}